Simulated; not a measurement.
{"formula": "Tl2WF7", "space_group": "Cc", "property": "magnetic ground state among collinear orders", "method": {"name": "r²SCAN+U (U = 3 eV on W)", "program": "dft", "known_error": "On oxides and halides with a U in our tests, it told rightly whether a magnet has a net moment or is an antiferromagnet in 158 of 184, missed measured ordered moments by 0.3 μB on average, and gave an order to 10 of 11 that really have none. Its competing phases and elements may have used any of our builds. Put on one zero, their energies agreed within 0.13 meV per atom in nine of ten, but about one magnetic run in fifty ended in another state."}, "notes": ["The moments are spins alone, and a site's is that within a sphere whose radius is about 0.4 of its atom's shortest bond. That holds only a third to three quarters of a 4d or 5d ion's spin.", "The values with spin–orbit coupling rest on a further run, with no atom moved and the spins started along c. All the others leave it out.", "The gap in r²SCAN+U may be too narrow, but a U on Mo or W can also open a gap in a crystal that is really a metal.", "The magnetic orders were compared without spin–orbit coupling, which is strong on W, and can change which is lowest.", "A U can give moments to a compound with one d electron that really has none, as it does the metal SrVO₃, and VO₂, whose ions really pair.", "With a U, an order of the d orbitals can distort a crystal far more than it really does."], "caution": "Some of these results are doubtful; see the notes after them.", "structure": {"cell": {"a": 14.062, "b": 6.815, "c": 9.416, "beta": 131.91}, "sites": [["Tl", "4a", 0, 0.0311, 0], ["Tl", "4a", 0.1562, 0.4511, 0.816], ["W", "4a", 0.332, 0.0665, 0.6445], ["F", "4a", 0.1788, 0.1391, 0.3858], ["F", "4a", 0.2142, 0.1515, 0.0714], ["F", "4a", 0.247, 0.1458, 0.7337], ["F", "4a", 0.3452, 0.3558, 0.6453], ["F", "4a", 0.4091, 0.1116, 0.5358], ["F", "4a", 0.4265, 0.1799, 0.2099], ["F", "4a", 0.4993, 0.1118, 0.8966]], "relaxed_in": "r²SCAN+U (U = 3 eV on W)", "starting_structure": "a calculated one from the Alexandria database"}, "values": {"magnetic_order": "ferromagnetic", "kind_of_order_is_decided_in_this_method": false, "net_moment_μB_per_formula_unit": 1.0, "magnetisation_T": 0.069, "site_moments_μB": {"W": 0.47}, "with_spin_orbit": {"sizes_of_spin_moments_μB": {"W": 0.46}, "net_spin_moment_μB_per_formula_unit": 0.97}, "without_it_on_the_same_k_points": {"sizes_of_spin_moments_μB": {"W": 0.47}, "net_spin_moment_μB_per_formula_unit": 1.0}, "list_of_orders": [{"order": "parallel spins", "energy_meV_per_magnetic_atom": 0}, {"order": "spins opposed in all of the W–W pairs at 4.79 Å and none at 5.80 Å", "energy_meV_per_magnetic_atom": 0.1}, {"order": "spins opposed in half of the W–W pairs at 4.79 Å and half at 5.80 Å", "energy_meV_per_magnetic_atom": 0.1}, {"order": "spins opposed in half of the W–W pairs at 4.79 Å and none at 5.80 Å", "energy_meV_per_magnetic_atom": 0.1}]}, "ground_state": {"method": "r²SCAN+U", "program": "dft", "energy_above_hull_meV_per_atom": 0}, "notes_on_the_results": {"notes": ["By their coarse meshes of k-points, the list's energies can be several meV off.", "The lowest orders that were compared lie within 1 meV per magnetic atom of each other, so in this method the crystal would order only below about 10 K, if at all, unless other pairs of spins couple more strongly.", "The crystal's relaxation began in space group C2/c with 20 atoms in the primitive cell, and didn't keep that symmetry.", "Started from a learned potential's guess instead, DFT relaxes the crystal into another form, with space group C2/c and 16.78 Å³ per atom, which is 5 meV per atom lower. That form is ferromagnetic, with moments of up to 0.46 μB within atomic spheres.", "The magnetic order is undecided, since the lowest states are too close to rank with confidence. One of them has opposed spins and no net moment, and the values are for another.", "This is the lowest state found from 15 collinear starts. The list's distances and energies, per W, are from rougher runs with fewer k-points, on the structure relaxed from parallel spins. In the rougher runs, an opposed order at +0.1 meV per W has a gap in r²SCAN+U that is 0.07 eV wider than parallel spins'. The list leaves out further states, from +0.1 up.", "The electrons with a U may settle in several states, and this is the lowest that a search found in this cell. The orbitals with a U have less symmetry than the starting structure, and the atoms were free to follow."]}}